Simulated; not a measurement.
{"material": "amorphous SiO₂/largely crystalline HfO₂ with an oxide layer of 50% In and 50% Nb, at 10.9×10¹⁴ cations/cm²", "family": "thinner and thicker dipole layers between amorphous silica and largely crystalline hafnia", "design": {"dopant": "Nb", "codopant": "In", "share": 50, "cations": 12}, "added_cations_1e14_per_cm2": {"In": 5.44, "Nb": 5.44}, "method": "Learned potentials made this structure. NEP89 quenched the two films, and PET-MAD relaxed them, and then, with every mass set to 25 u, melted the middle of the stack at 5000 K, held it at 3200 K for 4.5 ps, cooled it to 1400 K in 9 ps and then to 100 K, and relaxed it. r²SCAN at 500 eV (PAW, Γ point, dipole correction) then relaxed it for up to 12 steps, towards 0.12 eV/Å. Atoms tagged 0 stayed where the potentials put them, and those tagged 2 moved as one body. The undoped stacks' and crystalline oxides' values were calculated beforehand in the DFT code, with the same PAW files. A threshold shift is the vacuum step of a blank, which is the same stack with a layer of HfO₂, less this stack's. The blank's layer has as many cations as this one. What HSE06 adds to the blank is taken from a blank with eight. No cell was tested for whether bonds still join the silica to the hafnia.", "check_against_measurements": "At this dose the method failed its check. With La, Al and Y, mean shifts from the blank were 0.37 V off, where predicting no shift gives 0.29, though the three came out in the measured order. From the stack with no layer, which wasn't the check's zero, they were 0.20 V off. The measured values were interpolated or scaled from other doses, and the other elements and quantities are unchecked at this one. No measured shift was compared for In. No measured shift was compared for Nb.", "limits": "There is no silicon channel, gate metal or fixed charge, and the layer was put at the interface by hand. The potentials have no explicit long-range electrostatics. PET-MAD's energies favour large dipoles more than r²SCAN's do, so it probably exaggerates differences between layers. The slab's free faces can set its gap. The melt's height is fixed by an assumed volume for each oxide, which the added thickness mostly repeats.", "note": "This is one small glass. Its step scatters from glass to glass by 0.6 to 1.2 V, depending on the layer, so only the mean of many is a prediction. A state's shares are as the DFT code divides it among the atoms, and another division would give other shares.", "zero_of_the_shifts": "The blank only adds HfO₂ to HfO₂, which should shift nothing, yet its vacuum step lies 0.41 ± 0.05 V from that of the stack with no layer, for an unknown cause. So the zero of these shifts is unsure by about that much, and those from the blank were mostly more negative than the measured ones. This layer's mean shift is negative from the blank and positive from the stack with no layer, so the calculation doesn't show which way it moves a threshold.", "threshold_shift_of_all_cells_V": {"mean": -0.185, "standard_error": 0.071, "cells": 127, "mean_from_the_stack_with_no_layer": 0.226}, "r2SCAN": {"vacuum_step_hafnia_less_silica_eV": -0.712, "slab_gap_eV": 2.785, "highest_filled_state_shares": {"Si": 0.0, "O": 0.94, "Hf": 0.03, "Nb": 0.0, "In": 0.02}, "lowest_empty_state_shares": {"Si": 0.03, "O": 0.5, "Hf": 0.0, "Nb": 0.04, "In": 0.42}, "threshold_shift_V": -1.259, "largest_force_left_eV_per_angstrom": 0.153, "dopants": {"In": {"effective_coordination_number": 5.0, "oxygen_bond_angstrom": 2.13, "share_of_its_oxygens_on_Si": 0.24, "share_of_its_oxygens_on_Hf": 0.44}, "Nb": {"effective_coordination_number": 4.35, "oxygen_bond_angstrom": 1.901, "share_of_its_oxygens_on_Si": 0.29, "share_of_its_oxygens_on_Hf": 0.25}}, "Si_O_Si_bridges": 42, "oxygens_on_one_Si": 12, "O_O_bonds": 0}, "structure_from_the_learned_potentials": {"cell_angstrom": [10.5, 10.5, 31.0], "elements": "Si O Si O O Si Si O Si O O O O Si O Si O O O O Si O Si O O Si Si Si O O O O Si O O Si O O O Si O O O Si O Si O O O O O O O Si Si O O O O O O O Si Si Si O Si O O Si O O O Hf O O O Hf Hf O Hf O O O O O O O O O O Hf O O O Hf O O O Hf O O O O O Hf O O O Hf O Hf O Hf Hf O Hf O O O O O Hf Hf O Hf Hf O O O Hf O Hf Hf O O Hf O O O Hf O Hf Hf Nb In O O O O O O O O O O O O In Nb O In O O O O O Nb O Nb In O In O O O In Nb Nb O", "tags": "000011000110111111111010000111101010110101001101010011001110000000001100122111212212122122211111112122112221221221221211122211112212211221222111111111111111111111111111111111111111", "positions_angstrom": [[4.75, 7.036, 8.794], [2.42, 5.132, 6.048], [0.911, 1.338, 6.313], [9.968, 1.146, 5.544], [1.622, 8.874, 15.007], [7.31, 5.629, 9.459], [4.015, 5.354, 6.425], [6.361, 6.863, 9.004], [9.177, 10.267, 5.977], [8.397, 6.112, 10.586], [4.497, 4.399, 12.814], [8.077, 5.046, 8.146], [2.681, 8.26, 18.102], [4.414, 1.014, 11.279], [6.361, 4.565, 10.24], [9.287, 7.413, 11.073], [2.668, 4.367, 10.73], [10.461, 7.051, 12.085], [4.57, 1.105, 9.671], [2.049, 8.773, 9.759], [1.505, 4.616, 9.604], [4.184, 5.686, 8.034], [3.192, 8.59, 10.924], [8.884, 2.545, 8.258], [4.571, 6.675, 5.637], [6.017, 2.934, 6.4], [1.333, 4.062, 6.641], [0.672, 4.692, 13.904], [10.001, 8.029, 9.732], [9.935, 4.393, 12.845], [3.921, 9.98, 11.447], [9.097, 10.41, 7.617], [10.075, 0.485, 11.632], [2.568, 8.235, 5.656], [3.42, 2.124, 11.888], [8.727, 3.839, 7.285], [5.919, 1.435, 11.949], [7.184, 1.072, 9.762], [7.56, 3.459, 6.196], [9.906, 3.357, 11.61], [10.188, 4.301, 6.648], [8.255, 2.905, 11.442], [1.618, 2.688, 5.807], [0.97, 7.788, 9.009], [1.359, 6.208, 9.266], [7.424, 1.443, 11.302], [4.386, 8.223, 7.733], [8.423, 0.435, 12.103], [6.209, 0.022, 7.652], [9.912, 0.631, 10.022], [0.701, 8.116, 7.474], [10.209, 9.089, 5.456], [0.116, 3.974, 10.281], [3.135, 3.723, 12.168], [6.171, 10.5, 6.022], [0.667, 1.459, 7.912], [1.951, 3.9, 13.259], [1.155, 6.224, 14.181], [4.204, 7.494, 10.257], [5.818, 1.536, 5.561], [7.659, 10.104, 5.446], [1.819, 3.884, 8.163], [4.148, 8.184, 6.111], [5.887, 1.155, 8.762], [1.2, 8.951, 6.17], [4.926, 4.071, 6.008], [9.696, 1.158, 8.502], [5.078, 9.391, 5.521], [0.107, 1.963, 12.065], [8.634, 0.455, 16.387], [1.77, 10.483, 6.182], [5.759, 2.565, 7.971], [4.256, 7.567, 21.608], [4.315, 2.465, 25.129], [0.315, 9.468, 23.541], [6.695, 4.273, 21.953], [9.106, 4.002, 17.907], [5.42, 9.315, 21.454], [6.981, 7.714, 24.026], [1.414, 0.671, 21.817], [4.318, 5.963, 25.128], [3.172, 0.715, 25.551], [9.267, 0.734, 21.753], [5.614, 7.713, 25.499], [6.815, 2.554, 19.9], [0.317, 5.967, 23.541], [5.566, 9.467, 23.542], [1.477, 4.102, 21.864], [0.362, 4.214, 25.496], [8.091, 2.464, 23.738], [8.094, 5.965, 23.736], [2.653, 4.015, 20.002], [6.773, 7.794, 21.724], [1.84, 5.935, 20.048], [7.685, 7.814, 17.87], [5.549, 5.982, 21.305], [9.371, 2.083, 19.61], [1.327, 2.391, 19.892], [8.422, 4.215, 25.549], [0.21, 5.924, 21.367], [5.563, 2.466, 23.542], [3.174, 7.716, 25.55], [5.484, 0.945, 16.292], [1.499, 7.734, 21.896], [0.312, 2.464, 23.538], [9.567, 2.464, 25.125], [3.171, 4.215, 25.554], [6.285, 9.866, 19.641], [5.613, 4.214, 25.498], [9.57, 9.464, 25.129], [6.482, 0.712, 21.826], [9.566, 5.964, 25.126], [0.365, 0.716, 25.498], [8.268, 4.252, 19.742], [1.73, 4.215, 24.025], [2.844, 9.466, 23.739], [2.484, 0.628, 19.808], [5.566, 5.964, 23.541], [9.552, 5.927, 19.691], [9.531, 7.607, 21.653], [4.038, 3.632, 18.54], [8.424, 0.717, 25.553], [4.317, 9.465, 25.128], [6.98, 0.715, 24.027], [4.373, 6.622, 19.248], [10.449, 9.415, 21.447], [0.146, 2.442, 18.066], [3.695, 2.029, 20.759], [2.841, 2.466, 23.74], [2.844, 5.964, 23.739], [5.46, 2.678, 21.407], [5.614, 0.716, 25.5], [1.73, 0.714, 24.024], [2.725, 7.827, 20.212], [6.926, 5.773, 19.83], [8.092, 9.465, 23.745], [1.732, 7.715, 24.024], [3.725, 9.698, 20.495], [8.423, 7.712, 25.552], [0.364, 7.716, 25.497], [6.98, 4.215, 24.024], [9.575, 9.666, 16.663], [7.907, 0.69, 20.168], [0.047, 2.349, 21.501], [8.629, 7.625, 16.353], [0.815, 5.518, 16.912], [1.367, 4.0, 18.126], [5.365, 6.195, 16.202], [8.969, 9.5, 19.952], [9.67, 8.255, 14.383], [7.575, 0.421, 17.666], [2.58, 8.024, 12.305], [8.201, 8.335, 11.923], [4.268, 4.456, 21.187], [8.153, 0.318, 14.819], [1.334, 0.737, 17.931], [6.363, 3.489, 16.757], [1.249, 9.375, 19.896], [8.336, 3.833, 15.934], [4.143, 6.967, 17.412], [2.779, 6.052, 16.626], [1.115, 9.244, 17.115], [0.217, 9.781, 12.429], [5.029, 8.73, 17.032], [7.223, 8.329, 14.856], [4.19, 0.899, 18.383], [6.991, 4.134, 14.13], [8.285, 9.202, 13.684], [0.119, 4.196, 15.356], [1.067, 8.036, 13.474], [8.191, 7.547, 19.938], [10.452, 7.347, 17.04], [6.585, 4.342, 12.189], [9.402, 1.889, 16.436], [9.455, 4.093, 21.393], [8.448, 5.916, 15.846], [5.12, 4.636, 14.957], [4.747, 2.634, 17.137], [5.631, 10.285, 17.741], [3.774, 3.226, 15.705]]}, "structure_after_r2SCAN": {"cell_angstrom": [10.5, 10.5, 31.0], "elements": "Si O Si O O Si Si O Si O O O O Si O Si O O O O Si O Si O O Si Si Si O O O O Si O O Si O O O Si O O O Si O Si O O O O O O O Si Si O O O O O O O Si Si Si O Si O O Si O O O Hf O O O Hf Hf O Hf O O O O O O O O O O Hf O O O Hf O O O Hf O O O O O Hf O O O Hf O Hf O Hf Hf O Hf O O O O O Hf Hf O Hf Hf O O O Hf O Hf Hf O O Hf O O O Hf O Hf Hf Nb In O O O O O O O O O O O O In Nb O In O O O O O Nb O Nb In O In O O O In Nb Nb O", "tags": "000011000110111111111010000111101010110101001101010011001110000000001100122111212212122122211111112122112221221221221211122211112212211221222111111111111111111111111111111111111111", "positions_angstrom": [[4.75, 7.036, 8.794], [2.42, 5.132, 6.048], [0.911, 1.338, 6.313], [9.968, 1.146, 5.544], [1.466, 8.772, 14.884], [7.264, 5.594, 9.419], [4.015, 5.354, 6.425], [6.361, 6.863, 9.004], [9.177, 10.267, 5.977], [8.336, 6.024, 10.57], [4.472, 4.291, 12.677], [8.077, 5.046, 8.146], [2.541, 7.983, 17.815], [4.393, 0.968, 11.253], [6.28, 4.513, 10.111], [9.21, 7.374, 10.94], [2.626, 4.321, 10.705], [10.362, 7.011, 11.959], [4.558, 1.065, 9.645], [2.034, 8.776, 9.75], [1.478, 4.612, 9.593], [4.184, 5.686, 8.034], [3.174, 8.559, 10.916], [8.884, 2.545, 8.258], [4.571, 6.675, 5.637], [6.017, 2.934, 6.4], [1.333, 4.062, 6.641], [0.633, 4.628, 13.886], [9.952, 7.976, 9.622], [9.91, 4.359, 12.786], [3.93, 9.928, 11.43], [9.097, 10.41, 7.617], [10.067, 0.454, 11.598], [2.568, 8.235, 5.656], [3.355, 2.044, 11.835], [8.727, 3.839, 7.285], [5.901, 1.392, 11.907], [7.185, 1.06, 9.738], [7.56, 3.459, 6.196], [9.883, 3.331, 11.56], [10.188, 4.301, 6.648], [8.238, 2.884, 11.361], [1.618, 2.688, 5.807], [0.97, 7.788, 9.009], [1.366, 6.208, 9.264], [7.413, 1.428, 11.277], [4.386, 8.223, 7.733], [8.417, 0.415, 12.047], [6.209, 0.022, 7.652], [9.913, 0.604, 9.992], [0.701, 8.116, 7.474], [10.209, 9.089, 5.456], [0.083, 3.961, 10.23], [3.073, 3.641, 12.122], [6.171, 10.5, 6.022], [0.667, 1.459, 7.912], [1.922, 3.833, 13.239], [1.074, 6.176, 14.026], [4.191, 7.471, 10.248], [5.818, 1.536, 5.561], [7.659, 10.104, 5.446], [1.819, 3.884, 8.163], [4.148, 8.184, 6.111], [5.887, 1.155, 8.762], [1.2, 8.951, 6.17], [4.926, 4.071, 6.008], [9.696, 1.158, 8.502], [5.078, 9.391, 5.521], [0.08, 1.939, 12.023], [8.464, 0.265, 16.139], [1.77, 10.483, 6.182], [5.759, 2.565, 7.971], [4.128, 7.222, 21.223], [4.167, 2.127, 24.684], [0.167, 9.13, 23.095], [6.585, 3.942, 21.479], [9.064, 3.748, 17.565], [5.289, 8.975, 21.042], [6.833, 7.377, 23.581], [1.255, 0.325, 21.396], [4.169, 5.625, 24.682], [3.024, 0.377, 25.105], [9.111, 0.406, 21.297], [5.466, 7.375, 25.053], [6.662, 2.25, 19.449], [0.169, 5.629, 23.095], [5.417, 9.129, 23.097], [1.334, 3.782, 21.43], [0.214, 3.876, 25.05], [7.943, 2.127, 23.292], [7.945, 5.627, 23.29], [2.536, 3.642, 19.615], [6.637, 7.448, 21.285], [1.672, 5.607, 19.598], [7.328, 7.785, 17.429], [5.412, 5.66, 20.843], [9.233, 1.772, 19.172], [1.193, 2.022, 19.523], [8.273, 3.877, 25.103], [0.076, 5.606, 20.932], [5.414, 2.128, 23.096], [3.025, 7.378, 25.104], [5.422, 0.482, 15.918], [1.333, 7.4, 21.463], [0.164, 2.126, 23.092], [9.418, 2.126, 24.68], [3.022, 3.878, 25.108], [6.122, 9.48, 19.236], [5.464, 3.876, 25.053], [9.421, 9.126, 24.683], [6.337, 0.389, 21.37], [9.418, 5.626, 24.68], [0.217, 0.378, 25.052], [8.084, 3.874, 19.338], [1.582, 3.877, 23.579], [2.695, 9.128, 23.293], [2.38, 0.29, 19.422], [5.417, 5.626, 23.096], [9.517, 5.656, 19.128], [9.37, 7.253, 21.17], [3.982, 3.222, 18.2], [8.275, 0.379, 25.108], [4.169, 9.127, 24.682], [6.832, 0.377, 23.582], [4.225, 6.256, 18.901], [10.276, 9.091, 21.014], [0.098, 2.109, 17.676], [3.542, 1.71, 20.37], [2.692, 2.128, 23.294], [2.696, 5.626, 23.293], [5.324, 2.351, 20.985], [5.465, 0.379, 25.054], [1.581, 0.376, 23.578], [2.605, 7.494, 19.85], [6.84, 5.463, 19.372], [7.944, 9.127, 23.299], [1.584, 7.377, 23.579], [3.546, 9.368, 20.198], [8.275, 7.374, 25.107], [0.216, 7.378, 25.051], [6.831, 3.877, 23.579], [9.397, 9.487, 16.405], [7.744, 0.361, 19.68], [-0.115, 2.004, 21.071], [8.42, 7.445, 16.003], [0.354, 5.313, 17.257], [1.328, 3.627, 17.809], [5.054, 5.87, 15.835], [8.816, 9.172, 19.511], [9.466, 8.18, 14.16], [7.433, 0.255, 17.426], [2.546, 7.951, 12.256], [8.088, 8.344, 11.64], [4.146, 4.122, 20.796], [7.878, 0.111, 14.617], [1.287, 0.46, 17.546], [6.333, 3.118, 16.448], [1.064, 9.057, 19.457], [8.314, 3.616, 15.597], [3.84, 6.592, 17.063], [2.36, 5.729, 16.52], [0.903, 8.967, 16.933], [0.251, 9.733, 12.305], [4.703, 8.365, 16.559], [6.969, 8.081, 14.489], [4.13, 0.472, 18.024], [6.966, 3.85, 13.903], [8.044, 9.069, 13.447], [-0.0, 4.127, 15.283], [0.97, 7.96, 13.342], [8.042, 7.238, 19.443], [10.169, 7.174, 16.8], [6.55, 4.342, 12.043], [9.301, 1.654, 16.077], [9.329, 3.81, 20.909], [8.173, 5.718, 15.633], [5.074, 4.204, 14.778], [4.745, 2.176, 16.863], [5.512, 9.784, 17.312], [3.768, 2.72, 15.427]]}, "run_times": ["melt and quench of 2 cells with the learned potential PET-MAD, 64 runs (180 atoms): 2,372 to 5,645 s each on 4 vCPUs (AMD EPYC, Intel Xeon).", "r²SCAN relaxation, 128 runs (180 atoms): 135 to 1,018 s each on 16 vCPUs (AMD EPYC, Intel Xeon).", "HSE06 single point, 4 runs (180 atoms): 771 to 895 s each on 16 vCPUs (AMD EPYC)."]}